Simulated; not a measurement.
{"formula": "Sr2Mg6Ga3", "space_group": "P-62m", "property": "relaxed structure and formation energy", "method": {"name": "r²SCAN", "program": "dft", "known_error": "On alloys and other crystals with few anions or none in our tests, it missed measured formation enthalpies by 0.05 eV per atom and volumes by 1.5% on average. Its competing phases and elements may have used any of our builds. Put on one zero, their energies agreed within 0.13 meV per atom in nine of ten, but about one magnetic run in fifty ended in another state."}, "notes": ["A learned potential took the relaxation's first steps, and DFT finished it. No distortion of lower symmetry was looked for, except any that an order of spins or orbitals brings, so the crystal may be unstable against one.", "The hull is built from a list of measured and predicted phases of these elements, in the same method. Most of those were relaxed by a learned potential and then loosely by DFT, which in a few left the potential's cell as it was.", "The states at the Fermi level are averaged over about 0.1 eV.", "A label such as Mg1 counts that element's sites, in the structure's order.", "The formation energy is relative to fcc Sr (ferromagnetic in r²SCAN, unlike the real metal; the moments lower that metal by about 8 meV per Sr atom), hcp Mg and α-Ga.", "Our list of phases has no other structure of this formula, so none was compared."], "structure": {"cell": {"a": 8.435, "c": 4.611}, "sites": [["Sr", "2c", "1/3", "2/3", 0], ["Mg", "3f", 0.2079, 0, 0], ["Mg", "3g", 0.7098, 0, 0.5], ["Ga", "3g", 0.3769, 0, 0.5]], "relaxed_in": "r²SCAN", "before_relaxation": {"source": "a calculated one from the Alexandria database", "space_group": "P-62m", "cell": {"a": 8.618, "c": 4.457}, "sites": [["Sr", "2c", "1/3", "2/3", 0], ["Mg", "3f", 0.2027, 0, 0], ["Mg", "3g", 0.7094, 0, 0.5], ["Ga", "3g", 0.3835, 0, 0.5]]}}, "values": {"formation_energy_eV_per_atom": -0.216, "energy_above_hull_meV_per_atom": 71, "cohesive_energy_eV_per_atom": 2.25, "band_gap_eV": 0.0, "states_at_fermi_level_per_eV_per_atom": 0.57, "unenhanced_sommerfeld_coefficient_mJ_per_K2_per_mol_of_atoms": 1.34, "density_g_per_cm3": 3.1, "volume_Å3_per_atom": 25.83, "magnetic_order": "none", "dimensions_of_bonding": 3, "is_polar": false, "nearest_neighbours_Å": {"Mg–Ga": 2.71, "Sr–Mg": 3.46}, "neighbours": {"Sr": "9 Mg (3 at 3.46 and 6 at 3.79 Å) and 6 Ga at 3.51 Å", "Mg1": "2 Ga at 2.71 Å (117° apart), 6 Mg (2 at 3.04 and 4 at 3.18 Å) and 2 Sr at 3.46 Å", "Mg2": "3 Ga (1 at 2.81 and 2 at 2.88 Å), 4 Mg at 3.18 Å and 4 Sr at 3.79 Å", "Ga": "5 Mg (2 at 2.71, 1 at 2.81 and 2 at 2.88 Å) and 4 Sr at 3.51 Å"}, "lowest_mixture_of_other_formulas": [{"formula": "SrMg2Ga2", "space_group": "I4/mmm", "share_of_atoms": 0.615, "formation_energy_eV_per_atom": -0.39, "structure_is_from": "OQMD"}, {"formula": "Sr2Mg17", "space_group": "P6_3/mmc", "share_of_atoms": 0.305, "formation_energy_eV_per_atom": -0.053, "structure_is_from": "the Materials Project"}, {"formula": "SrMgGa", "space_group": "P4/nmm", "share_of_atoms": 0.08, "formation_energy_eV_per_atom": -0.382, "structure_is_from": "Alexandria"}], "energy_above_that_mixture_meV_per_atom": 71}, "notes_on_the_results": {"notes": ["No lower state came from starting with parallel or opposed spins."]}, "run_times": {"relaxation_and_ground_state": ["The learned potential PET-MAD, first guess at the structure, which DFT may not use (11 atoms): 10 s on 4 vCPUs (Intel Xeon).", "r²SCAN single point, 7 runs (11 atoms): from 13 s (288 k-points, light settings) to 30 s (200 k-points, spin-polarised, light settings) on 4 vCPUs (AMD EPYC), summing to 2.3 min.", "r²SCAN single point, 5 runs (spin-polarised, light settings): from 13 s (22 atoms, 100 k-points) to 32 s (22 atoms, 144 k-points) on 16 vCPUs (AMD EPYC), summing to 1.8 min.", "r²SCAN relaxation, 2 runs (11 atoms): 9 s (200 k-points, 5 steps) and 16 s (396 k-points, 4 steps) on 16 vCPUs (AMD EPYC).", "r²SCAN single point with band energies (11 atoms, 225 k-points, bands at 88 k-points): 14 s on 16 vCPUs (AMD EPYC).", "Together these used 48 vCPU-minutes."]}}